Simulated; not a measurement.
{"material": "amorphous In₈₄Si₁₀Sn₆ oxide", "nominal_atomic_percent": {"In": 32.56, "O": 61.24, "Si": 3.88, "Sn": 2.33}, "how_its_cells_were_made": "The learned potential PET-MAD-S 1.6 cooled 6 melts of about 98 atoms (starting temperature 3100 to 3600 K) at 73 to 200 K/ps, with its pressure corrected to DFT's, to 45% of their starting temperature, and then to 300 K in a few ps. VASP, in r²SCAN+rVV10 without spin, then relaxed each glass's atoms and volume at 0 K. Springs kept the hot anions from pairing. So fast a quench leaves more disorder than a real glass has, and the composition may really crystallise or unmix.", "cell": "Number 4 of 6. One cell's values scatter about the glass's.", "atoms_in_the_cell": {"In": 32, "O": 60, "Si": 4, "Sn": 2}, "structure": {"method": "A learned potential's quench, last relaxed in r²SCAN+rVV10 by our DFT code.", "cubic_cell_side_angstrom": 11.011, "positions_angstrom": {"In": [[9.86, 6.79, 5.32], [7.64, 3.86, 8.55], [10.74, 5.65, 8.34], [0.7, 3.74, 4.88], [1.87, 6.08, 10.55], [2.82, 3.34, 2.28], [8.95, 8.76, 8.21], [10.84, 3.34, 10.72], [6.16, 3.87, 2.76], [7.35, 9.37, 0.27], [10.75, 9.0, 3.2], [7.69, 0.68, 8.42], [5.01, 9.19, 7.23], [10.48, 0.32, 6.35], [7.59, 2.2, 5.23], [4.36, 8.9, 3.79], [4.24, 1.12, 4.51], [1.66, 8.9, 6.06], [6.38, 6.69, 9.75], [7.77, 10.11, 4.92], [9.72, 6.97, 0.58], [3.72, 6.27, 7.63], [10.1, 10.68, 0.35], [1.41, 9.01, 9.12], [1.7, 3.18, 7.71], [0.43, 1.02, 3.49], [4.14, 9.03, 10.45], [4.22, 0.89, 8.7], [5.01, 0.7, 1.26], [4.35, 6.31, 1.65], [7.31, 7.11, 3.4], [1.45, 6.33, 3.1]], "O": [[10.44, 5.34, 4.01], [2.4, 8.08, 10.7], [7.82, 3.34, 1.37], [6.41, 8.89, 3.78], [3.83, 1.76, 6.63], [3.43, 4.28, 6.95], [9.19, 0.76, 4.64], [0.59, 2.06, 6.31], [6.29, 0.58, 4.98], [4.69, 1.95, 10.52], [3.65, 9.55, 5.66], [8.18, 2.34, 7.22], [8.18, 7.69, 10.03], [9.62, 1.73, 0.38], [5.69, 5.84, 3.14], [0.62, 4.77, 6.7], [4.65, 4.25, 1.15], [4.9, 7.78, 8.79], [5.11, 6.94, 6.17], [0.26, 7.5, 1.89], [0.62, 10.36, 4.82], [2.05, 7.47, 7.62], [10.47, 4.87, 1.0], [7.28, 0.71, 1.24], [8.71, 10.32, 9.72], [9.04, 8.49, 4.29], [2.35, 5.34, 1.36], [2.3, 4.62, 3.9], [6.64, 4.73, 10.24], [3.8, 5.44, 9.63], [2.31, 1.72, 9.16], [9.08, 9.04, 1.28], [0.2, 9.63, 7.54], [7.08, 8.35, 6.98], [8.42, 6.1, 2.03], [3.34, 9.96, 8.58], [2.3, 1.89, 3.8], [9.55, 4.2, 9.23], [7.47, 2.12, 9.96], [3.14, 0.05, 0.21], [5.56, 7.64, 0.53], [5.63, 3.32, 5.47], [3.21, 7.55, 2.87], [4.21, 10.73, 2.92], [0.05, 7.09, 9.88], [0.22, 10.64, 2.05], [5.42, 3.17, 8.2], [7.91, 3.77, 3.93], [5.67, 10.32, 10.77], [6.9, 5.77, 7.79], [0.74, 7.63, 4.7], [1.21, 4.38, 9.44], [0.76, 10.92, 10.16], [10.72, 2.91, 3.16], [5.86, 10.96, 7.92], [9.69, 7.07, 7.31], [7.69, 6.32, 5.33], [8.66, 10.45, 6.94], [1.5, 2.2, 0.61], [4.79, 2.3, 2.76]], "Si": [[4.66, 3.19, 6.73], [1.96, 0.96, 10.62], [7.98, 1.97, 0.5], [6.71, 6.79, 6.53]], "Sn": [[4.88, 3.85, 10.2], [9.34, 4.31, 2.59]]}}, "density": {"method": "The volume that VASP's r²SCAN+rVV10 gave after the learned potential's quench.", "known_error": "It was 4% from the measured density (root mean square) in 45 oxide glasses and dense films.", "g_per_cm3": 6.2}, "thermal_conductivity": {"method": "Calculated by the harmonic theory of Allen and Feldman, in r²SCAN+rVV10 without spin, by our plane-wave PAW DFT code. That relaxed the cell's atoms again at its volume, to 0.003 eV/Å, and found its force constants by perturbation theory, at 500 eV and Γ. They were interpolated to 4×4×4 wavevectors, with the long-ranged forces of the Born charges. A mode's diffusivity sums its couplings to the others by the heat flux, and we gave that sum's delta function a Gaussian's standard deviation of 1 meV, which is four spacings of the lower half of the modes. The modes have Bose–Einstein statistics, and the structure is frozen at every temperature. Anharmonicity, the long free paths of sound waves, any electrons' heat and a film's interfaces are left out.", "known_error": "It usually reads low, and it failed its check on films. For about 55 bulk oxide glasses at room temperature, it gave a median 0.8 of the measured value, and 0.65 to 1.1 for eight in ten. About a quarter of those were measured as diffusivities, which we multiplied by our own heat capacities. For 19 oxide and nitride films the median was 0.8 too, but that range was 0.5 to 1.6, and it predicted the changes between one laboratory's films no better than assuming none. In–Zn and In–Ga–Zn oxides read 0.45 to 0.75, and no oxide of Hf or Zr could be checked. Other temperatures are nearly unchecked, and the cold values can be much lower still, as Si₃N₄'s was at 100 K.", "at_300_k_w_per_m_k": 0.672, "along_x_y_and_z_at_300_k_w_per_m_k": [0.646, 0.75, 0.62], "by_temperature_w_per_m_k": {"100 K": 0.406, "150 K": 0.517, "200 K": 0.589, "250 K": 0.639, "300 K": 0.672, "400 K": 0.713, "500 K": 0.735, "600 K": 0.748}}, "dielectric_response": {"method": "Perturbation theory in r²SCAN+rVV10 by our DFT code, on a shifted 2×2×2 mesh, with the ions' part from the harmonic modes at Γ. One soft mode can dominate that part in a cell.", "known_error": "These weren't themselves checked against measurements. In 356 oxide cells both constants were a median 2% above those of a method in VASP, whose static constant erred by about 25% against measured oxides. That one was 1.6 to 1.8 times too high for five of nine films with much La or Zr, and only 0.4 to 0.6 of the four highest measured constants, those of Nb₂O₅, SrTa₂O₆, LaLuO₃ and a bismuth borate.", "electronic_dielectric_constant": 4.13, "static_dielectric_constant": 16.1, "mean_born_charges_e": {"In": 3.21, "O": -2.06, "Si": 3.18, "Sn": 3.94}}, "notes_on_the_results": {"remarks": ["1 of the 6 melts showed Bragg peaks at first, and ended amorphous only when cooled again, faster."]}, "run_times": ["r²SCAN+rVV10 relaxation, perturbation theory with a field and Allen–Feldman sums in our DFT code (98 atoms): 764 s on 16 vCPUs (AMD EPYC)."]}